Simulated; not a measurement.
{"material": "amorphous SiO₂/largely crystalline HfO₂ with an oxide layer of 75% In and 25% Ti", "family": "dipole layers between amorphous silica and largely crystalline hafnia", "design": {"dopant": "In", "codopant": "Ti", "share": 25}, "added_cations_1e14_per_cm2": {"In": 5.44, "Ti": 1.81}, "method": "Learned potentials made this structure. NEP89 quenched the two films, and PET-MAD relaxed them, and then, with every mass set to 25 u, melted the middle of the stack at 5000 K, held it at 3200 K for 4.5 ps, cooled it to 1400 K in 9 ps and then to 100 K, and relaxed it. r²SCAN at 500 eV (PAW, Γ point, dipole correction) then relaxed it for up to 12 steps, towards 0.12 eV/Å. Atoms tagged 0 stayed where the potentials put them, and those tagged 2 moved as one body. The undoped stacks' and crystalline oxides' values were calculated beforehand in the DFT code, with the same PAW files. A threshold shift is the vacuum step of a blank, which is the same stack with a layer of HfO₂, less this stack's.", "check_against_measurements": "This method missed its check: for six elements, differences between mean shifts were 0.32 V off, where 0.25 was allowed and predicting no change gives 0.44. That supports a large change's direction, and not its size. The other quantities are unchecked. No measured shift was compared for In. Measured with Ti alone, in other stacks: about +0.25 V for 1 nm of its oxide (Maeng et al., Applied Physics Letters 96, 082905, 2010).", "limits": "There is no silicon channel, gate metal or fixed charge, and the layer was put at the interface by hand. The potentials have no explicit long-range electrostatics. PET-MAD's energies favour large dipoles more than r²SCAN's do, so it probably exaggerates differences between layers. The slab's free faces can set its gap. The melt's height is fixed by an assumed volume for each oxide, which the added thickness mostly repeats.", "note": "This is one small glass. Its step scatters from glass to glass by 0.6 to 1.2 V, depending on the layer, so only the mean of many is a prediction. A state's shares are as the DFT code divides it among the atoms, and another division would give other shares.", "zero_of_the_shifts": "The blank only adds HfO₂ to HfO₂, which should shift nothing, yet its vacuum step lies 0.26 ± 0.05 V from that of the stack with no layer, for an unknown cause. So the zero of these shifts is unsure by about that much, and those from the blank were mostly more negative than the measured ones. This layer's mean shift is negative from the blank and positive from the stack with no layer, so the calculation doesn't show which way it moves a threshold.", "threshold_shift_of_all_cells_V": {"mean": -0.043, "standard_error": 0.065, "cells": 127, "mean_from_the_stack_with_no_layer": 0.22}, "r2SCAN": {"vacuum_step_hafnia_less_silica_eV": -1.46, "slab_gap_eV": 3.241, "highest_filled_state_shares": {"O": 0.95, "Si": 0.0, "Hf": 0.02, "In": 0.02, "Ti": 0.01}, "lowest_empty_state_shares": {"O": 0.5, "Si": 0.03, "Hf": 0.04, "In": 0.33, "Ti": 0.1}, "threshold_shift_V": -0.464, "largest_force_left_eV_per_angstrom": 0.089, "dopants": {"In": {"effective_coordination_number": 4.67, "oxygen_bond_angstrom": 2.114, "share_of_its_oxygens_on_Si": 0.48, "share_of_its_oxygens_on_Hf": 0.52}, "Ti": {"effective_coordination_number": 5.31, "oxygen_bond_angstrom": 1.944, "share_of_its_oxygens_on_Si": 0.3, "share_of_its_oxygens_on_Hf": 0.7}}, "Si_O_Si_bridges": 40, "oxygens_on_one_Si": 16, "O_O_bonds": 0}, "structure_from_the_learned_potentials": {"cell_angstrom": [10.5, 10.5, 29.0], "elements": "O O O O O Si O Si O O O O Si O Si O Si O Si O O O O Si O Si Si Si O Si O O O Si O Si Si O Si Si O O Si O O Si O Si O O O O O O O Si Si O O O O Si O O O O O O Si O O Si O O O O Hf O Hf Hf Hf Hf O O O O O O O Hf O O O O O O Hf O Hf Hf O O O O O O Hf O O O O Hf O Hf O O O Hf O Hf O O O O Hf O O O O O Hf Hf Hf O O Hf Hf O O Hf O Hf Hf Hf O In O In O O O In In In O O O O O O O O In Ti Ti", "tags": "111010001010100110011111111010010001111111010010001100111010000001000010112111222221212221211121221211112122112121212222221122122212111112112112111111111111111111111", "positions_angstrom": [[4.022, 2.022, 10.248], [1.6, 8.061, 19.584], [5.116, 7.141, 10.677], [7.817, 4.798, 8.088], [7.804, 3.815, 12.108], [1.522, 1.25, 6.337], [5.402, 3.393, 7.831], [4.64, 0.647, 6.468], [2.316, 3.272, 11.865], [2.52, 8.545, 5.517], [3.934, 4.944, 9.803], [1.077, 5.396, 6.817], [4.506, 0.595, 9.585], [9.558, 6.74, 8.049], [8.636, 4.002, 6.931], [9.588, 0.931, 9.436], [10.37, 6.471, 13.901], [3.071, 0.876, 6.223], [10.462, 2.067, 8.69], [6.85, 8.809, 11.779], [0.479, 2.459, 18.966], [7.612, 6.843, 9.92], [0.106, 9.436, 11.106], [9.107, 4.683, 11.826], [0.368, 1.341, 11.715], [0.308, 8.971, 19.928], [6.77, 10.436, 11.766], [1.106, 8.886, 6.234], [6.908, 6.427, 12.539], [4.436, 5.568, 5.836], [0.708, 10.421, 5.774], [0.687, 3.017, 9.794], [4.964, 9.688, 5.834], [10.241, 6.297, 6.629], [1.336, 2.779, 5.731], [6.419, 6.262, 14.08], [3.654, 6.439, 10.501], [8.319, 0.416, 11.588], [3.748, 2.447, 11.801], [9.804, 0.326, 10.946], [2.633, 7.492, 9.762], [9.337, 5.019, 10.236], [2.011, 4.146, 6.364], [9.71, 5.894, 15.322], [1.316, 8.785, 7.861], [4.153, 4.334, 8.315], [10.394, 3.778, 12.297], [5.995, 3.208, 6.306], [0.04, 7.7, 5.851], [4.352, 5.691, 7.456], [1.282, 5.678, 14.132], [0.222, 8.047, 13.87], [7.597, 3.036, 6.201], [9.241, 5.176, 5.962], [3.185, 10.098, 9.593], [0.82, 2.86, 11.378], [6.65, 7.3, 11.174], [9.753, 3.099, 7.672], [9.454, 6.056, 12.654], [5.626, 4.54, 5.441], [3.855, 8.33, 7.756], [4.02, 8.399, 6.126], [4.667, 7.1, 5.39], [5.421, 1.825, 5.702], [1.115, 1.322, 7.882], [5.782, 0.187, 10.485], [2.792, 3.655, 7.717], [5.012, 0.698, 8.052], [2.661, 8.774, 8.778], [3.067, 4.83, 5.322], [2.861, 6.232, 11.86], [8.626, 5.834, 9.017], [4.793, 6.373, 13.918], [5.34, 9.742, 15.461], [2.22, 1.826, 23.677], [4.094, 7.521, 19.194], [4.126, 3.831, 19.584], [8.61, 9.542, 15.299], [7.47, 8.224, 23.25], [2.219, 5.638, 22.155], [0.47, 8.225, 23.253], [0.47, 2.974, 23.252], [7.47, 6.751, 21.862], [0.167, 0.85, 16.773], [0.469, 9.476, 21.668], [8.244, 2.971, 18.036], [0.471, 1.503, 21.862], [5.721, 7.079, 23.676], [0.47, 4.226, 21.67], [3.685, 3.201, 16.367], [9.218, 9.518, 23.624], [3.124, 9.37, 13.858], [5.847, 2.886, 19.756], [4.561, 4.578, 17.733], [9.219, 1.826, 23.676], [1.769, 5.744, 17.669], [3.971, 8.224, 23.253], [7.469, 1.501, 21.862], [5.431, 6.458, 18.084], [5.719, 5.638, 22.154], [4.724, 3.511, 12.559], [2.526, 0.386, 20.04], [5.742, 10.249, 19.934], [3.159, 4.832, 15.424], [2.22, 7.077, 23.678], [0.66, 0.293, 14.164], [5.719, 0.388, 22.152], [9.22, 7.077, 23.678], [5.714, 5.488, 19.944], [7.881, 10.401, 17.766], [3.968, 4.224, 21.671], [7.602, 9.4, 19.527], [7.469, 9.475, 21.666], [8.418, 4.482, 16.339], [3.968, 9.474, 21.669], [7.204, 5.337, 17.74], [2.217, 9.519, 23.626], [2.219, 0.389, 22.153], [0.47, 6.752, 21.863], [9.22, 0.389, 22.151], [5.72, 1.828, 23.677], [5.719, 4.27, 23.628], [6.708, 8.114, 18.098], [9.336, 8.329, 19.856], [7.47, 2.973, 23.253], [3.97, 1.502, 21.863], [9.234, 5.063, 19.979], [3.969, 6.75, 21.866], [7.468, 4.225, 21.669], [2.217, 4.269, 23.629], [9.351, 1.292, 18.338], [9.22, 5.638, 22.153], [7.36, 4.161, 19.486], [3.039, 1.233, 16.003], [8.806, 0.517, 20.082], [1.96, 0.87, 18.06], [3.948, 9.457, 19.615], [9.219, 4.267, 23.626], [8.617, 2.872, 15.091], [4.259, 0.665, 14.492], [5.72, 9.519, 23.626], [0.519, 4.431, 19.25], [7.062, 9.11, 16.266], [3.97, 2.973, 23.254], [3.453, 1.159, 12.718], [6.689, 2.965, 13.604], [3.08, 9.705, 17.825], [4.111, 7.999, 14.951], [0.36, 10.213, 18.883], [1.284, 8.129, 16.614], [3.998, 7.195, 16.783], [1.368, 9.484, 12.71], [10.463, 1.994, 14.961], [0.078, 9.392, 15.591], [6.209, 0.787, 13.072], [2.308, 4.939, 20.041], [1.365, 3.284, 15.807], [6.718, 7.376, 15.231], [10.188, 4.56, 17.3], [5.149, 2.456, 15.132], [6.93, 4.859, 14.742], [3.152, 2.54, 18.313], [3.245, 4.982, 13.352], [1.108, 5.085, 16.014], [2.381, 7.532, 17.857]]}, "structure_after_r2SCAN": {"cell_angstrom": [10.5, 10.5, 29.0], "elements": "O O O O O Si O Si O O O O Si O Si O Si O Si O O O O Si O Si Si Si O Si O O O Si O Si Si O Si Si O O Si O O Si O Si O O O O O O O Si Si O O O O Si O O O O O O Si O O Si O O O O Hf O Hf Hf Hf Hf O O O O O O O Hf O O O O O O Hf O Hf Hf O O O O O O Hf O O O O Hf O Hf O O O Hf O Hf O O O O Hf O O O O O Hf Hf Hf O O Hf Hf O O Hf O Hf Hf Hf O In O In O O O In In In O O O O O O O O In Ti Ti", "tags": "111010001010100110011111111010010001111111010010001100111010000001000010112111222221212221211121221211112122112121212222221122122212111112112112111111111111111111111", "positions_angstrom": [[4.131, 1.925, 10.205], [1.664, 7.347, 19.226], [5.066, 7.116, 10.534], [7.817, 4.798, 8.088], [7.79, 3.402, 11.814], [1.522, 1.25, 6.337], [5.402, 3.393, 7.831], [4.64, 0.647, 6.468], [2.336, 3.033, 11.873], [2.52, 8.545, 5.517], [3.871, 4.918, 9.803], [1.077, 5.396, 6.817], [4.568, 0.487, 9.575], [9.558, 6.74, 8.049], [8.636, 4.002, 6.931], [9.593, 0.919, 9.42], [10.361, 5.981, 13.747], [3.071, 0.876, 6.223], [10.462, 2.067, 8.69], [6.83, 8.53, 11.83], [0.562, 1.741, 18.702], [7.587, 6.806, 9.853], [0.24, 9.299, 10.834], [9.017, 4.404, 11.691], [0.327, 1.194, 11.72], [0.381, 8.256, 19.587], [6.836, 10.136, 11.668], [1.106, 8.886, 6.234], [6.739, 6.007, 12.29], [4.436, 5.568, 5.836], [0.708, 10.421, 5.774], [0.74, 2.949, 9.796], [4.964, 9.688, 5.834], [10.241, 6.297, 6.629], [1.336, 2.779, 5.731], [6.446, 5.826, 13.891], [3.606, 6.421, 10.47], [8.387, 0.066, 11.484], [3.778, 2.222, 11.756], [9.871, 0.154, 10.848], [2.572, 7.499, 9.784], [9.332, 4.956, 10.183], [2.011, 4.146, 6.364], [9.812, 5.401, 15.212], [1.316, 8.785, 7.861], [4.153, 4.334, 8.315], [10.361, 3.618, 12.198], [5.995, 3.208, 6.306], [0.04, 7.7, 5.851], [4.352, 5.691, 7.456], [1.252, 5.131, 13.857], [0.304, 7.522, 13.594], [7.597, 3.036, 6.201], [9.241, 5.176, 5.962], [3.205, 10.059, 9.611], [0.83, 2.691, 11.366], [6.58, 7.101, 11.1], [9.753, 3.099, 7.672], [9.206, 5.694, 12.677], [5.626, 4.54, 5.441], [3.855, 8.33, 7.756], [4.02, 8.399, 6.126], [4.667, 7.1, 5.39], [5.421, 1.825, 5.702], [1.115, 1.322, 7.882], [5.848, -0.054, 10.4], [2.792, 3.655, 7.717], [5.012, 0.698, 8.052], [2.661, 8.774, 8.778], [3.067, 4.83, 5.322], [2.868, 6.222, 11.873], [8.626, 5.834, 9.017], [4.83, 6.043, 13.925], [5.407, 9.168, 15.204], [2.308, 1.05, 23.353], [4.15, 6.825, 18.93], [4.202, 3.138, 19.266], [8.759, 9.082, 15.066], [7.557, 7.448, 22.926], [2.306, 4.862, 21.831], [0.557, 7.449, 22.929], [0.557, 2.198, 22.928], [7.558, 5.975, 21.538], [0.278, 0.241, 16.467], [0.556, 8.7, 21.344], [8.333, 2.278, 17.729], [0.558, 0.726, 21.539], [5.808, 6.303, 23.352], [0.558, 3.449, 21.346], [3.662, 2.64, 16.076], [9.305, 8.742, 23.3], [3.267, 8.932, 13.486], [5.91, 2.17, 19.398], [4.614, 3.935, 17.437], [9.306, 1.05, 23.352], [1.758, 5.144, 17.416], [4.058, 7.448, 22.93], [7.556, 0.725, 21.538], [5.551, 5.784, 17.818], [5.806, 4.861, 21.83], [4.764, 3.284, 12.477], [2.602, -0.35, 19.715], [5.848, 9.556, 19.648], [3.126, 4.363, 15.233], [2.307, 6.301, 23.355], [0.779, -0.328, 13.87], [5.806, -0.388, 21.828], [9.307, 6.301, 23.354], [5.795, 4.77, 19.648], [7.957, 9.758, 17.499], [4.055, 3.448, 21.347], [7.695, 8.698, 19.206], [7.556, 8.699, 21.342], [8.519, 3.88, 16.067], [4.055, 8.698, 21.345], [7.294, 4.658, 17.473], [2.304, 8.743, 23.303], [2.306, -0.387, 21.829], [0.557, 5.976, 21.539], [9.307, -0.387, 21.827], [5.807, 1.052, 23.353], [5.806, 3.493, 23.305], [6.78, 7.469, 17.779], [9.416, 7.599, 19.511], [7.557, 2.197, 22.929], [4.057, 0.726, 21.54], [9.313, 4.33, 19.67], [4.056, 5.974, 21.542], [7.555, 3.448, 21.345], [2.304, 3.492, 23.305], [9.451, 0.6, 18.034], [9.307, 4.862, 21.83], [7.435, 3.424, 19.177], [3.118, 0.608, 15.766], [8.95, -0.224, 19.775], [2.066, 0.198, 17.74], [4.064, 8.775, 19.292], [9.306, 3.491, 23.302], [8.695, 2.338, 14.757], [4.374, 0.151, 14.242], [5.807, 8.743, 23.302], [0.595, 3.708, 18.957], [7.166, 8.552, 15.95], [4.057, 2.197, 22.93], [3.543, 0.865, 12.556], [6.732, 2.568, 13.387], [3.223, 9.036, 17.498], [3.837, 7.617, 14.904], [0.449, 9.467, 18.495], [1.737, 7.484, 16.017], [4.154, 6.514, 16.559], [1.485, 8.873, 12.398], [10.515, 1.36, 14.615], [0.235, 8.797, 15.341], [6.282, 0.46, 12.975], [2.386, 4.228, 19.726], [1.456, 2.667, 15.386], [7.065, 6.842, 14.966], [10.298, 3.798, 16.982], [5.159, 1.978, 14.913], [6.967, 4.382, 14.487], [3.167, 1.918, 18.009], [3.306, 4.749, 13.187], [1.167, 4.476, 15.713], [2.523, 6.829, 17.578]]}, "run_times": ["melt and quench of 2 cells with the learned potential PET-MAD, 64 runs (165 atoms): 2,012 to 5,506 s each on 4 vCPUs (AMD EPYC, Intel Xeon).", "r²SCAN relaxation, 127 runs (165 atoms): 102 to 1,129 s each on 16 vCPUs (AMD EPYC, Intel Xeon).", "HSE06 single point, 4 runs (165 atoms): 474 to 1,427 s each on 16 vCPUs (AMD EPYC, Intel Xeon)."]}